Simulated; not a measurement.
{"formula": "Pd", "space_group": "Fm-3m", "property": "the elastic constants, and the bulk, shear and Young's moduli", "method": {"name": "small strains, starting from the crystal as relaxed in optB88-vdW", "program": "VASP 6.6.1", "run_in": "optB88-vdW", "as_run": ["VASP strained the relaxed crystal, in optB88-vdW."], "in_general": "The cell is strained slightly along each independent direction, its atoms are relaxed, and the elastic constants are read from the stresses, in the ground state's own method and magnetic order. The moduli are Hill's means for a dense polycrystal at 0 K. They say how a perfect crystal gives at first, and nothing of when it yields or breaks. Our DFT code, VASP or ABINIT gives the forces and stresses, and our own scripts fit the constants to them. Outside our DFT code they also relax the atoms, and they correct VASP's stress for its cutoff."}, "notes": ["VASP strained the relaxed crystal, in optB88-vdW."], "values": {"bulk_modulus_in_GPa": 169, "shear_modulus_in_GPa": 43, "Young's_modulus_in_GPa": 118}, "structure": {"cell": {"a": 3.941}, "sites": [["Pd", "4a", 0, 0, 0]], "relaxed_in": "optB88-vdW", "starting_structure": "a measured one from the Crystallography Open Database"}, "notes_on_the_results": {"notes": ["Elastic constants in GPa (atoms relaxed under strains of about 2%): C₁₁ = 199, C₁₂ = 154, C₄₄ = 65.5.", "A polycrystal, by Hill's mean: bulk modulus 169 GPa, shear modulus 42.6 GPa, Young's modulus 118 GPa, Poisson's ratio 0.38."]}, "run_times": {"this_calculation": ["The learned potential PET-OMat, finite-difference Hessian to precondition DFT's relaxation, 3 runs (1 atom): 1 s each on 4 vCPUs, summing to 3 s.", "VASP, optB88-vdW relaxation in a fixed cell for the elastic constants, 3 runs (1 atom, 29×29×29 k-mesh, spin-polarised, 1 step): 55 s to 9.7 min each on 16 vCPUs (Intel Xeon), summing to 14 min.", "Together these used 3.8 vCPU-hours."]}}